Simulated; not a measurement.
{"title": "First ligand exchange, on hydroxylated monoclinic ZrO₂(-111), with 4.5 bridging OH per nm²: SiH₂(NEt₂)₂ binds at O–H and loses NEt₂ as HNEt₂", "sort": "first ligand exchange", "process": "Steps of this sort occur in a precursor's half-cycle of atomic layer deposition. These molecules and this surface are one of many combinations that were calculated for comparison, and need not be a working process.", "equation": "O–H* + SiH₂(NEt₂)₂ → O–SiH₂(NEt₂)* + HNEt₂", "notation": "A star marks what is bound to the surface. NEt₂ is diethylamido.", "surface": "hydroxylated monoclinic ZrO₂(-111), with 4.5 bridging OH per nm²", "molecules": ["SiH₂(NEt₂)₂, bis(diethylamino)silane (BDEAS)", "HNEt₂, diethylamine"], "series": [{"series": "on several surfaces: SiH₂(NEt₂)₂ binds at X–H and loses NEt₂ as HNEt₂", "what_changes": "the surface", "here": "hydroxylated monoclinic ZrO₂(-111), with 4.5 bridging OH per nm²"}, {"series": "on hydroxylated monoclinic ZrO₂(-111), with 4.5 bridging OH per nm²: SiH₂L₂ binds at O–H and loses L as HL", "what_changes": "the ligand L", "here": "NEt₂"}], "method": {"slab": "The slab was cut from the bulk crystal, with 3 trilayers, of which the lowest is held. Water was split on it, at places that were sought with the learned potential PET-MAD and ranked in r²SCAN+rVV10. Its back has the same ending, which is held too. The cell has r²SCAN+rVV10's own lattice constants. Every OH bridges two Zr, whereas half of those on the like face of HfO₂ are terminal, so the two differ in their sites as well as their cation. For this record DFT relaxed all but the 45 held atoms of the slab's 126 (Zr₃₆H₁₂O₇₈), in a periodic cell of 11.97 by 12.18 Å at 114° (1.33 nm²) that is 27.5 Å high.", "dft": "Plane-wave PAW DFT in our DFT code, with a cutoff of 540 eV (around which the plane waves fade out), the Γ point alone, Gaussian smearing of 0.01 eV and a dipole correction. Each gas is one molecule in a box, at the same cutoff. Structures were converged on r²SCAN+rVV10's own forces, to 0.03 eV/Å unless a doubt says otherwise, by our optimiser, in which a learned potential only chooses the next point. Each energy is then a single point with a search for lower electronic states, magnetic ones included. The values in HSE06-D3(BJ), rev-vdW-DF2, RPBE and ωB97M-V are such single points on r²SCAN+rVV10's structures, and not those methods' own minima or saddles. RPBE has no dispersion term, so can put a state that dispersion binds, as it does a large adsorbed molecule, far too high.", "search": "Paths were searched with the potential PET-MAD (PET-MAD-S 1.6, learned from r²SCAN without spin), with D3(BJ) added. From 12 choices of reacting atoms it relaxed 224 poses with the bonds half made, tried to climb from 32 of them to saddles, and drove the bonds from 20 other starts, and found 42 paths, repeats included. The choices were of these sorts: at an OH bonded to two Zr, with that group's own hydrogen; at an O atom bonded to three Zr, with the proton of a neighbour, an OH bonded to two Zr. A second learned potential made 189 further searches for saddles and relaxed 200 poses of the adsorbed gas. 6 of the lowest paths were then tried in DFT. The record gives one that runs downhill from the gas if there is one, and otherwise the lowest, preferring those without side reactions. Each saddle has a negative curvature in DFT, and was followed down on both sides. A lower path, or another reaction altogether, may exist. Any barrier between the gas and the path's start wasn't searched for in DFT.", "zero_point_terms": "They are harmonic, from the vibrations of 18 atoms at and around the reacting bonds, with all the others held. Each is for r²SCAN+rVV10's own states, and needn't suit a method whose value is between others. None is given for a value whose free molecule isn't wholly among those atoms.", "warnings": "The optimiser's points go through the program's interface for dynamics, which can warn of a trajectory's energy whenever the search jumps to an unrelated structure. A real change of electronic state at a given structure shows against its single point, and is then listed as a doubt."}, "known_errors": ["This sort of step missed our check against measurements. Against 4 measured apparent activation energies, of silanes with silica's OH and of water with Al–CH₃, with zero-point terms added, r²SCAN+rVV10 was off by 0.27 eV on average (31% of their mean size), and too low in 2. On the same structures the error was 0.26 eV (30%) in HSE06-D3(BJ), 0.28 eV (33%) in rev-vdW-DF2, 0.48 eV (56%) in RPBE. Of 5 differences over 0.3 eV between those cases, r²SCAN+rVV10 had the right sign in 3, and was off by 0.45 eV (55%) on average. One reference was measured in supercritical CO₂, and one is our slope through two measured rates. No barrier of a metal precursor, or on a nitride, was checked. As a rough test of energies, one molecule's ligand exchanges in r²SCAN+rVV10 released this share of a whole cycle's measured heat, which includes the film's condensation: 72% for Al₂O₃.", "In 97 random steps of this kind, searched with one potential, a second search with twice the tries found a path more than 0.1 eV lower, or one with no barrier, in 16, where barriers averaged 0.9 eV. Three slower ones hadn't ended, and neither search can find a mechanism that wasn't among its routes.", "On our structures, mostly of non-metals, VASP's single points repeated 133 of r²SCAN+rVV10's barriers to 0.008 eV on average (1% of their mean size), and 159 reaction energies to 0.012 eV (1%). A finer k-mesh moved such values by under 0.01 eV on average (under 1%), and by 0.17 eV at most.", "Energies are electronic ones, extrapolated to no smearing, with no zero-point, thermal or entropy terms and no spin–orbit coupling. They hold for this slab and coverage, and the slab's size wasn't varied for this case."], "doubts": ["Some of these results are doubtful; see the notes after them."], "reacting_bonds": {"site_and_mechanism": "at an O atom bonded to three Zr, with the proton of a neighbour, an OH bonded to two Zr", "bonds_to_form": ["H121–N132", "Si127–O110"], "bonds_to_break": ["O115–H121"], "bonds_free_to_break_or_stay": ["Si127–N132"]}, "outcome": "One saddle was found on the path. The path's largest rise is from the adsorbed complex to the products apart.", "values": [{"quantity": "barrier", "definition": "The energy of the saddle less that of the adsorbed complex. The path itself starts 0.06 eV above the latter, and no barrier between those two was calculated.", "eV": {"r²SCAN+rVV10": 0.38, "HSE06-D3(BJ)": 0.44, "rev-vdW-DF2": 0.31, "RPBE": 0.27, "ωB97M-V": 0.53}, "agreement": "The slab's 4 methods with dispersion span 0.22 eV, or 58% of r²SCAN+rVV10's value.", "zero_point_term_to_add_eV": {"r²SCAN+rVV10": -0.09}}, {"quantity": "saddle's energy from the gas", "definition": "The energy of the saddle less that of the reactants apart. It's negative where the saddle lies below the gas's level.", "eV": {"r²SCAN+rVV10": -1.49, "HSE06-D3(BJ)": -1.89, "rev-vdW-DF2": -1.15, "RPBE": 1.05, "ωB97M-V": -1.48}, "agreement": "The slab's 4 methods with dispersion agree on the sign, and span 0.74 eV, or 50% of r²SCAN+rVV10's value. RPBE, without dispersion, has the opposite sign to r²SCAN+rVV10."}, {"quantity": "reverse barrier", "definition": "The energy of the saddle less that of the path's end.", "eV": {"r²SCAN+rVV10": 0.02, "HSE06-D3(BJ)": 0.01, "rev-vdW-DF2": 0.03, "RPBE": 0.09, "ωB97M-V": 0.06}, "agreement": "The slab's 4 methods with dispersion span 0.05 eV.", "zero_point_term_to_add_eV": {"r²SCAN+rVV10": -0.1}}, {"quantity": "largest rise", "definition": "Each method's own largest rise from one state to a later one, between the reactants and the products, among the states that it calculated. In r²SCAN+rVV10 it's from the adsorbed complex to the products apart.", "eV": {"r²SCAN+rVV10": 1.31, "HSE06-D3(BJ)": 1.5, "rev-vdW-DF2": 1.1, "RPBE": 1.05, "ωB97M-V": 1.41}, "agreement": "The slab's 4 methods with dispersion span 0.40 eV, or 31% of r²SCAN+rVV10's value."}, {"quantity": "adsorption energy", "definition": "The energy of the adsorbed complex less that of the reactants apart. It's negative where the gas binds. In that state O110–Si127 formed already, though none of the step's bonds has parted. The value includes a change of the surface's own, in which Zr97–O119 parted. Only places near the reacting sites were searched.", "eV": {"r²SCAN+rVV10": -1.87, "HSE06-D3(BJ)": -2.33, "rev-vdW-DF2": -1.47, "RPBE": 0.79, "ωB97M-V": -2.01}, "agreement": "The slab's 4 methods with dispersion agree on the sign, and span 0.86 eV, or 46% of r²SCAN+rVV10's value. RPBE, without dispersion, has the opposite sign to r²SCAN+rVV10."}, {"quantity": "reaction energy", "definition": "The energy of the products apart less that of the reactants apart. It's negative where the step releases energy. The surface after was relaxed from this path's end, and may not be in its lowest form.", "eV": {"r²SCAN+rVV10": -0.56, "HSE06-D3(BJ)": -0.83, "rev-vdW-DF2": -0.37, "RPBE": 0.48, "ωB97M-V": -0.6}, "agreement": "The slab's 4 methods with dispersion agree on the sign, and span 0.46 eV, or 82% of r²SCAN+rVV10's value. RPBE, without dispersion, has the opposite sign to r²SCAN+rVV10."}, {"quantity": "reaction energy to the lowest product found", "definition": "The same equation's energy, to the lowest product of a separate search over sites and conformers, which a learned potential proposed and DFT relaxed. No path to that product was calculated. This case's series take this value. Its route or site, before it relaxed: at an OH bonded to two Zr, with that group's own hydrogen. In it O115 is bonded to Si127, Zr92 and Zr105; Si127 is bonded to H128, H129, O115 and N147.", "eV": {"r²SCAN+rVV10": -1.41, "HSE06-D3(BJ)": -1.54, "rev-vdW-DF2": -1.21, "RPBE": -0.33, "ωB97M-V": -1.47}, "agreement": "The slab's 4 methods with dispersion agree on the sign, and span 0.33 eV, or 23% of r²SCAN+rVV10's value. RPBE, without dispersion, has the same sign as r²SCAN+rVV10."}, {"quantity": "reaction energy before anything leaves", "definition": "The energy of the path's end less that of the reactants apart.", "eV": {"r²SCAN+rVV10": -1.51, "HSE06-D3(BJ)": -1.9, "rev-vdW-DF2": -1.19, "RPBE": 0.96, "ωB97M-V": -1.54}, "agreement": "The slab's 4 methods with dispersion agree on the sign, and span 0.71 eV, or 47% of r²SCAN+rVV10's value. RPBE, without dispersion, has the opposite sign to r²SCAN+rVV10."}, {"quantity": "desorption energy of what leaves", "definition": "The energy of the products apart less that of the path's end. It includes the surface's relaxation afterwards, and no barrier to it was searched for.", "eV": {"r²SCAN+rVV10": 0.96, "HSE06-D3(BJ)": 1.06, "rev-vdW-DF2": 0.82, "RPBE": -0.48, "ωB97M-V": 0.94}, "agreement": "The slab's 4 methods with dispersion agree on the sign, and span 0.24 eV, or 25% of r²SCAN+rVV10's value. RPBE, without dispersion, has the opposite sign to r²SCAN+rVV10."}], "rate_constants": {"about": "log₁₀ of rates in s⁻¹ over one saddle at one site, by harmonic transition-state theory. Each takes its method's energies, and r²SCAN+rVV10's quantum vibrations of the atoms that the zero-point terms cover, with those under 50 cm⁻¹ raised to that. The spread is that of the methods with dispersion. It isn't the whole error, since tunnelling, other paths, anharmonic motion and the other atoms' entropy are left out. None is given where a barrier is too low for the theory, or from a molecule that the method binds by under 3kT. They haven't been checked against measurements, and aren't rates of growth or etching.", "tables": [{"of": "From the adsorbed complex over the saddle. The molecule can desorb instead, so this doesn't rank gases by how readily they react. The products lie above this saddle, so the whole step can be far slower.", "rates": [{"celsius": 100, "log10_per_second": {"r²SCAN+rVV10": 8.8, "HSE06-D3(BJ)": 7.9, "rev-vdW-DF2": 9.7, "RPBE": null, "ωB97M-V": 6.8}, "spread_in_decades": 2.9}, {"celsius": 200, "log10_per_second": {"r²SCAN+rVV10": 9.7, "HSE06-D3(BJ)": 8.9, "rev-vdW-DF2": 10.3, "RPBE": null, "ωB97M-V": 8.0}, "spread_in_decades": 2.3}, {"celsius": 300, "log10_per_second": {"r²SCAN+rVV10": 10.2, "HSE06-D3(BJ)": 9.6, "rev-vdW-DF2": 10.8, "RPBE": null, "ωB97M-V": 8.9}, "spread_in_decades": 1.9}, {"celsius": 400, "log10_per_second": {"r²SCAN+rVV10": 10.6, "HSE06-D3(BJ)": 10.1, "rev-vdW-DF2": 11.1, "RPBE": null, "ωB97M-V": 9.5}, "spread_in_decades": 1.6}]}]}, "states": {"about": "All of these are r²SCAN+rVV10's, unless a key names another method. An atom's number is its place in the cell, and a bonded neighbour is any atom within about 1.3 times the sum of the covalent radii, which at a saddle can be a mere contact. Energies count from the surface before the step, with any arriving gas far away. An imaginary wavenumber is from DFT's curvature along a direction that the optimiser's model gave, so its size is a lower limit. Stiff vibrations are the harmonic ones above 1300 cm⁻¹, of the atoms around the reacting bonds alone. A slab's gap and edges are those of the whole thin slab at its k-points, surface states and underside included, so they aren't the material's own. Where a molecule has no bound empty level, its LUMO is a state of its box. The dipole is the whole cell's, and is positive where its positive end is on top.", "in_order": [{"state": "the surface before the step", "is": "a minimum", "lengths_Å": {"O115–H121": 0.96}, "stiff_vibrations_per_cm": [3806], "bonded_neighbours_Å": {"O110": "Zr97 2.08, Zr101 2.22, Zr105 2.27", "O115": "H121 0.96, Zr92 2.22, Zr105 2.22", "H121": "O115 0.96"}, "bader_charges_e": {"O110": -1.35, "O115": -1.28, "H121": 0.57}, "gap_eV": {"r²SCAN+rVV10": 4.43, "HSE06-D3(BJ)": 5.56}, "band_edges_from_the_vacuum_eV": {"r²SCAN+rVV10": {"highest_filled": -6.52, "lowest_empty": -2.09}, "HSE06-D3(BJ)": {"highest_filled": -7.22, "lowest_empty": -1.67}}, "dipole_e_Å": 0.0}, {"state": "the arriving gas", "is": "a molecule of SiC₈H₂₂N₂", "lengths_Å": {"Si127–N132": 1.71}, "bonded_neighbours_Å": {"Si127": "H128 1.49, H129 1.49, N132 1.71, N147 1.71", "N132": "C133 1.45, C131 1.46, Si127 1.71"}, "bader_charges_e": {"Si127": 3.02, "N132": -1.55}, "homo_lumo_gap_eV": {"r²SCAN+rVV10": 4.79, "HSE06-D3(BJ)": 5.15}}, {"state": "the adsorbed complex", "is": "a minimum off the path, the lowest that was found with the gas whole, which may lie at another site", "energy_eV": -1.87, "lengths_Å": {"Si127–N132": 1.76, "Si127–O110": 1.72, "H129–Zr105": 2.17}, "bonded_neighbours_Å": {"Zr105": "O84 2.10, O108 2.10, O112 2.17, O85 2.18, O115 2.27, O110 2.31, O118 2.38, H129 2.17", "O110": "Si127 1.72, Zr97 2.17, Zr105 2.31, Zr101 2.44", "Si127": "H129 1.58, H128 1.59, O110 1.72, N132 1.76, N147 1.80", "H129": "Si127 1.58, Zr105 2.17", "N132": "C133 1.47, C131 1.47, Si127 1.76"}, "bader_charges_e": {"Zr105": 2.68, "O110": -1.53, "Si127": 3.1, "H129": -0.69, "N132": -1.51, "sum over the atoms from the gas": 0.21}, "gap_eV": {"r²SCAN+rVV10": 3.57, "HSE06-D3(BJ)": 4.59}, "dipole_e_Å": 0.17, "other_bonds_since_the_reactants": "Zr97–H128, Zr101–N147 and Zr105–H129 formed, and Zr97–O119 parted"}, {"state": "the path's start", "is": "a minimum", "energy_eV": -1.81, "lengths_Å": {"H121–N132": 1.9, "Si127–O110": 1.71, "O115–H121": 0.98, "Si127–N132": 1.76}, "other_bonds_since_the_reactants": "Zr97–H128, Zr101–N147 and Zr105–H129 formed, and Zr97–O119 parted"}, {"state": "the saddle", "is": "a saddle", "energy_eV": -1.49, "lengths_Å": {"H121–N132": 1.2, "Si127–O110": 1.68, "O115–H121": 1.32, "Si127–N132": 1.87}, "angles_deg": {"O115–H121–N132": 166, "Si127–N132–H121": 90, "N132–Si127–O110": 120}, "imaginary_wavenumber_per_cm": 539, "bonded_neighbours_Å": {"O110": "Si127 1.68, Zr97 2.18, Zr105 2.35, Zr101 2.42", "O115": "Zr92 2.03, Zr105 2.17", "H121": "N132 1.20", "Si127": "H129 1.57, H128 1.57, O110 1.68, N147 1.77, N132 1.87", "N132": "H121 1.20, C133 1.48, C131 1.48, Si127 1.87"}, "bader_charges_e": {"O110": -1.54, "O115": -1.3, "H121": 0.54, "Si127": 3.09, "N132": -1.4}, "gap_eV": {"r²SCAN+rVV10": 4.15, "HSE06-D3(BJ)": 5.18}, "dipole_e_Å": 0.44, "other_bonds_since_the_reactants": "Zr97–H128, Zr101–N147 and Zr105–H129 formed, and Zr97–O119 parted"}, {"state": "the path's end", "is": "a minimum", "energy_eV": -1.51, "lengths_Å": {"H121–N132": 1.08, "Si127–O110": 1.68, "O115–H121": 1.56, "Si127–N132": 1.92}, "bonded_neighbours_Å": {"O110": "Si127 1.68, Zr97 2.18, Zr105 2.36, Zr101 2.41", "O115": "Zr92 2.01, Zr105 2.12", "H121": "N132 1.08", "Si127": "H129 1.56, H128 1.56, O110 1.68, N147 1.76, N132 1.92", "N132": "H121 1.08, C133 1.49, C131 1.49, Si127 1.92"}, "bader_charges_e": {"O110": -1.55, "O115": -1.29, "H121": 0.51, "Si127": 3.09, "N132": -1.35}, "gap_eV": {"r²SCAN+rVV10": 4.18, "HSE06-D3(BJ)": 5.21}, "dipole_e_Å": 0.56, "other_bonds_since_the_reactants": "Zr97–H128, Zr101–N147 and Zr105–H129 formed, and Zr97–O119 parted"}, {"state": "the surface after the step", "is": "a minimum", "lengths_Å": {"Si127–O110": 1.63}, "stiff_vibrations_per_cm": [2176, 2232], "bonded_neighbours_Å": {"O110": "Si127 1.63, Zr97 2.15, Zr101 2.50, Zr105 2.67", "O115": "Zr92 1.98, Zr105 2.02", "Si127": "H128 1.48, H129 1.49, O110 1.63, N147 1.76"}, "bader_charges_e": {"O110": -1.57, "O115": -1.25, "Si127": 3.04}, "gap_eV": {"r²SCAN+rVV10": 4.31, "HSE06-D3(BJ)": 5.39}, "band_edges_from_the_vacuum_eV": {"r²SCAN+rVV10": {"highest_filled": -6.24, "lowest_empty": -1.93}, "HSE06-D3(BJ)": {"highest_filled": -6.93, "lowest_empty": -1.54}}, "dipole_e_Å": 0.15, "other_bonds_since_the_reactants": "Zr101–N147 formed, and Zr97–O119 parted"}, {"state": "the leaving gas", "is": "a molecule of C₄H₁₁N", "lengths_Å": {"H121–N132": 1.02}, "bonded_neighbours_Å": {"H121": "N132 1.02", "N132": "H121 1.02, C133 1.45, C131 1.46"}, "bader_charges_e": {"H121": 0.33, "N132": -1.04}, "homo_lumo_gap_eV": {"r²SCAN+rVV10": 5.15, "HSE06-D3(BJ)": 5.58}}]}, "structures": {"about": "Positions in Å of the reacting groups and the atoms that hold them, with the vacuum along +z. The slab is periodic in its plane, so two bonded atoms may be printed a cell apart. The minima and saddles are r²SCAN+rVV10's.", "the path's start": "Zr92 7.16 -1.93 14.01; Zr97 7.82 2.07 14.21; Zr101 4.56 3.35 14.49; Zr105 4.25 -0.27 14.85; O110 5.90 1.35 14.91; O115 6.04 -1.33 15.72; H121 6.48 -0.84 16.45; Si127 6.03 1.52 16.61; H128 7.40 2.29 16.34; H129 4.77 0.58 16.76; C130 8.83 1.34 19.11; C131 8.33 0.51 17.93; N132 6.88 0.48 17.75; C133 6.14 -0.14 18.85; C134 6.51 -1.60 19.13; H135 8.58 2.39 18.96; H136 8.42 1.00 20.06; H137 9.92 1.27 19.16; H138 8.78 0.92 17.02; H139 8.70 -0.52 18.02; H140 6.28 0.44 19.77; H141 5.07 -0.09 18.61; H142 7.55 -1.71 19.45; H143 6.35 -2.21 18.24; H144 5.88 -1.99 19.92; C145 6.07 4.04 19.07; C146 5.82 4.13 17.57; N147 5.07 2.99 17.00; C148 3.81 2.75 17.76; C149 2.83 3.91 17.71; H150 6.47 3.06 19.35; H151 5.17 4.22 19.66; H152 6.80 4.80 19.37; H153 5.29 5.06 17.34; H154 6.77 4.19 17.04; H155 3.34 1.87 17.33; H156 4.05 2.52 18.80; H157 3.26 4.85 18.06; H158 2.48 4.08 16.69; H159 1.96 3.68 18.32", "the saddle": "Zr92 7.11 -1.89 14.07; Zr97 7.84 2.08 14.19; Zr101 4.56 3.34 14.46; Zr105 4.28 -0.31 14.86; O110 5.90 1.39 14.91; O115 6.04 -1.25 15.68; H121 6.54 -0.62 16.73; Si127 6.00 1.53 16.59; H128 7.39 2.24 16.44; H129 4.74 0.61 16.75; C130 8.78 1.12 18.86; C131 8.29 0.20 17.75; N132 6.82 0.17 17.59; C133 6.08 -0.27 18.80; C134 6.45 -1.68 19.23; H135 8.46 2.15 18.68; H136 8.45 0.80 19.85; H137 9.87 1.13 18.85; H138 8.71 0.55 16.81; H139 8.64 -0.82 17.90; H140 6.26 0.44 19.61; H141 5.02 -0.23 18.55; H142 7.48 -1.75 19.57; H143 6.30 -2.38 18.40; H144 5.80 -1.99 20.05; C145 6.12 4.08 19.15; C146 5.85 4.12 17.65; N147 5.10 2.95 17.13; C148 3.83 2.74 17.86; C149 2.87 3.91 17.78; H150 6.58 3.13 19.45; H151 5.22 4.22 19.74; H152 6.81 4.88 19.41; H153 5.31 5.03 17.38; H154 6.79 4.17 17.10; H155 3.35 1.85 17.43; H156 4.04 2.51 18.91; H157 3.28 4.84 18.17; H158 2.57 4.10 16.74; H159 1.96 3.68 18.34", "the path's end": "Zr92 7.10 -1.88 14.09; Zr97 7.84 2.08 14.19; Zr101 4.56 3.34 14.46; Zr105 4.29 -0.32 14.87; O110 5.91 1.40 14.93; O115 6.02 -1.25 15.66; H121 6.65 -0.57 16.92; Si127 6.00 1.55 16.60; H128 7.39 2.25 16.47; H129 4.77 0.62 16.79; C130 8.79 1.25 18.89; C131 8.35 0.28 17.82; N132 6.87 0.19 17.66; C133 6.14 -0.19 18.89; C134 6.54 -1.56 19.40; H135 8.41 2.25 18.68; H136 8.49 0.95 19.89; H137 9.88 1.34 18.86; H138 8.75 0.61 16.86; H139 8.73 -0.73 18.00; H140 6.30 0.58 19.65; H141 5.08 -0.19 18.63; H142 7.57 -1.59 19.75; H143 6.42 -2.31 18.62; H144 5.89 -1.84 20.24; C145 6.09 4.15 19.17; C146 5.85 4.14 17.66; N147 5.11 2.97 17.17; C148 3.83 2.75 17.88; C149 2.86 3.91 17.75; H150 6.54 3.22 19.51; H151 5.17 4.31 19.73; H152 6.77 4.96 19.42; H153 5.31 5.04 17.36; H154 6.80 4.18 17.13; H155 3.37 1.86 17.47; H156 4.03 2.56 18.94; H157 3.26 4.86 18.10; H158 2.55 4.05 16.71; H159 1.96 3.70 18.33"}, "notes_on_the_results": {"doubts": ["At the path's end what is to leave is still bonded to an overfull atom (Si127–N132). No sound way on from there was found, so a higher saddle may follow.", "This path's product lies 0.9 eV above the lowest that was found in r²SCAN+rVV10, so the rise to it is this path's alone, and the step's may be far lower."]}, "run_times": ["search for the step's paths with the learned potential PET-MAD and D3(BJ) (159 atoms): 9,886 s on 16 vCPUs (AMD EPYC).", "first guesses at the step's saddles with the learned potential PET-MAD and D3(BJ) (159 atoms): 698 s on 16 vCPUs (AMD EPYC).", "searches for saddles and their ends with a learned potential, and not DFT, 3 runs (159 atoms): 26 to 358 s each on one shared H100.", "turning groups about their bonds, with no energies: 5 s on 4 vCPUs (Intel Xeon).", "relaxations with a learned potential, and not DFT, 2 runs (143 to 159 atoms): 41 to 43 s each on one shared H100.", "checks of the proposed structures with the learned potential PET-MAD and D3(BJ), 2 runs (159 atoms): 100 to 812 s each on 8 vCPUs (AMD EPYC, Intel Xeon).", "r²SCAN+rVV10 relaxation in our DFT code, with the learned potential PET-MAD choosing the steps, 10 runs (126 to 159 atoms): 38 to 277 s each on 16 vCPUs (AMD EPYC, Intel Xeon).", "r²SCAN+rVV10 single point in our DFT code, with a search for lower electronic states, 13 runs (126 to 159 atoms): 76 to 315 s each on 16 vCPUs (AMD EPYC, Intel Xeon, Intel Xeon 6975P-C, Intel Xeon Platinum 8488C).", "r²SCAN+rVV10 relaxation of a molecule in our DFT code, with the learned potential PET-MAD choosing the steps (33 atoms): 34 s on 16 vCPUs (AMD EPYC).", "r²SCAN+rVV10 single point of a molecule in our DFT code, with a search for lower electronic states (33 atoms): 33 s on 16 vCPUs (AMD EPYC).", "r²SCAN+rVV10 search for saddles and their ends in our DFT code, with the learned potential PET-MAD choosing the steps, 3 runs (159 atoms): 982 to 1,691 s each on 16 vCPUs (AMD EPYC, Intel Xeon).", "search for the lowest product with the learned potential PET-MAD and D3(BJ) (159 atoms): 580 s on 16 vCPUs (Intel Xeon).", "r²SCAN+rVV10 relaxation of a molecule in our DFT code, with the learned potential PET-MAD choosing the steps, 2 runs (16 atoms): 29 to 47 s each on 8 vCPUs (AMD EPYC).", "r²SCAN+rVV10 single point of a molecule in our DFT code, with a search for lower electronic states, 2 runs (16 atoms): 41 to 109 s each on 8 vCPUs (AMD EPYC, Intel Xeon).", "rev-vdW-DF2 single point in our DFT code, with a search for lower electronic states, 2 runs (126 to 143 atoms): 55 to 64 s each on 16 vCPUs (AMD EPYC).", "RPBE single point in our DFT code, with a search for lower electronic states, 2 runs (126 to 143 atoms): 30 to 57 s each on 16 vCPUs (AMD EPYC, Intel Xeon).", "HSE06-D3(BJ) single point in our DFT code, with a search for lower electronic states (143 atoms): 25 s on one H100.", "ωB97M-V single point in our DFT code, with a search for lower electronic states (143 atoms): 51 s on one H100.", "rev-vdW-DF2 single point of a molecule in our DFT code, with a search for lower electronic states (33 atoms): 24 s on 16 vCPUs (AMD EPYC).", "RPBE single point of a molecule in our DFT code, with a search for lower electronic states (33 atoms): 16 s on 16 vCPUs (AMD EPYC).", "HSE06-D3(BJ) single point of a molecule in our DFT code, with a search for lower electronic states (33 atoms): 10 s on one H200.", "ωB97M-V single point of a molecule in our DFT code, with a search for lower electronic states (33 atoms): 15 s on one H200.", "rev-vdW-DF2 single point of a molecule in our DFT code, with a search for lower electronic states (16 atoms): 30 s on 8 vCPUs (AMD EPYC).", "RPBE single point of a molecule in our DFT code, with a search for lower electronic states (16 atoms): 17 s on 8 vCPUs (AMD EPYC).", "HSE06-D3(BJ) single point of a molecule in our DFT code, with a search for lower electronic states (16 atoms): 34 s on 8 vCPUs (AMD EPYC).", "ωB97M-V single point of a molecule in our DFT code, with a search for lower electronic states (16 atoms): 93 s on 8 vCPUs (AMD EPYC).", "HSE06-D3(BJ) single point in our DFT code, with a search for lower electronic states (126 atoms): 22 s on one H200.", "ωB97M-V single point in our DFT code, with a search for lower electronic states (126 atoms): 45 s on one H200.", "rev-vdW-DF2 single points on 4 structures in our DFT code, with a search for lower electronic states (159 atoms): 455 s on 16 vCPUs (Intel Xeon).", "RPBE single points on 4 structures in our DFT code, with a search for lower electronic states (159 atoms): 246 s on 16 vCPUs (Intel Xeon 6975P-C).", "HSE06-D3(BJ) single points on 4 structures in our DFT code, with a search for lower electronic states (159 atoms): 97 s on one H100.", "ωB97M-V single points on 4 structures in our DFT code, with a search for lower electronic states (159 atoms): 190 s on one H100.", "r²SCAN+rVV10 force constants by finite differences in our DFT code, 6 runs (33 to 159 atoms): 362 to 1,928 s each on 16 vCPUs (AMD EPYC, Intel Xeon, Intel Xeon 6975P-C).", "r²SCAN+rVV10 force constants by finite differences in our DFT code (16 atoms): 232 s on 8 vCPUs (AMD EPYC)."]}